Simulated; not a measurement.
{"formula": "NbAl3", "space_group": "I4/mmm", "property": "relaxed structure and ground state", "method": {"name": "PBE", "program": "VASP 6.6.1", "in_general": "The crystal is relaxed with density functional theory in VASP, a plane-wave PAW code, using PBE, a GGA functional, with spin. DFT starts from a learned potential's guess (PET-MAD or PET-OMat) where that lies near the starting structure, and from the starting structure too where the guess goes far. A few collinear magnetic orders are tried wherever a moment survives, and the relaxation keeps the starting symmetry unless such an order lowers it. All this is at 0 K, for perfectly ordered crystals, without zero-point energy, spin–orbit coupling, a Hubbard U or long-range dispersion forces. VASP gives the energies, forces and stresses, and our own optimiser moves the atoms and the cell, with the stress corrected for the finite cutoff."}, "structure": {"cell": {"a": 3.852, "c": 8.635}, "sites": [["Nb", "2a", 0, 0, 0], ["Al", "2b", 0, 0, 0.5], ["Al", "4d", 0, 0.5, 0.25]], "relaxed_in": "PBE", "starting_structure": "a calculated one from the Materials Project", "before_relaxation": {"space_group": "I4/mmm", "cell": {"a": 3.834, "c": 8.585}, "sites": [["Nb", "2a", 0, 0, 0], ["Al", "2b", 0, 0, 0.5], ["Al", "4d", 0, 0.5, 0.25]]}}, "values": {"volume_Å3_per_atom": 16.02, "density_g_per_cm3": 4.51, "formation_energy_eV_per_atom": -0.427, "band_gap_eV": 0.0, "magnetic_order": "none"}, "notes_on_the_results": {"notes": ["Relaxed NbAl₃: space group I4/mmm, 4 atoms in the primitive cell, 16.02 Å³ per atom, 4.51 g/cm³", "Neighbours: Nb has 12 Al (4 at 2.72 and 8 at 2.89 Å) [cuboctahedron]. Al1 has 4 Nb at 2.72 Å and 8 Al at 2.89 Å [cuboctahedron]. Al2 has 8 Al (4 at 2.72 and 4 at 2.89 Å) and 4 Nb at 2.89 Å [cuboctahedron]. The shortest Nb–Nb distance is 3.85 Å.", "Formation energy: −0.427 eV per atom, from bcc Nb (space group Im-3m) and fcc Al (space group Fm-3m).", "Magnetism: no moments survive from a start with parallel spins.", "Band gap (PBE): none, as the valence and conduction bands overlap, by at least 0.32 eV. The density of states at the Fermi level, averaged over about 0.1 eV, is 0.15 per eV per atom."]}, "run_times": {"this_calculation": ["VASP, PBE single point (4 atoms, 75 k-points, spin-polarised, light settings): 16 s on 16 vCPUs (AMD EPYC).", "The learned potential PET-OMat, finite-difference Hessian to precondition DFT's relaxation, 2 runs (4 atoms): 8 to 11 s each on 4 vCPUs (AMD EPYC).", "VASP, PBE relaxation, 2 runs (4 atoms, 2 steps): 17 s (400 k-points) and 30 s (2,025 k-points) on 16 vCPUs (AMD EPYC).", "VASP, PBE single point with band energies (4 atoms, 800 k-points, bands at 737 k-points): 48 s on 16 vCPUs (AMD EPYC).", "Together these used 31 vCPU-minutes."]}}